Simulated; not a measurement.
{"formula": "BaCO3", "space_group": "P2_1/m", "property": "relaxed structure and formation energy", "method": {"name": "r²SCAN", "program": "our DFT code", "known_error": "On oxides and halides in our tests, it missed measured formation enthalpies by 0.07 eV per atom and volumes by 1% on average. Its competing phases and elements may have used any of our builds. Put on one zero, their energies agreed within 0.13 meV per atom in nine of ten, but about one magnetic run in fifty ended in another state."}, "notes": ["A learned potential took the relaxation's first steps, and DFT finished it. No distortion of lower symmetry was looked for, except any that an order of spins or orbitals brings, so the crystal may be unstable against one.", "The hull is built from a list of measured and predicted phases of these elements, in the same method. Most of those were relaxed by a learned potential and then loosely by DFT, which in a few left the potential's cell as it was.", "A label such as O1 counts that element's sites, in the structure's order.", "The formation energy is relative to bcc Ba, graphite and O₂ molecules.", "The relaxed crystal is itself among the listed phases, one from the Materials Project.", "The gap in r²SCAN is typically 20 to 30% too narrow, by our tests."], "structure": {"cell": {"a": 4.553, "b": 5.297, "c": 6.903, "beta": 109.53}, "sites": [["Ba", "2e", 0.1661, 0.25, 0.2704], ["C", "2e", 0.2435, 0.25, 0.7425], ["O", "2e", 0.0791, 0.25, 0.8629], ["O", "4f", 0.3177, 0.0395, 0.6778]], "relaxed_in": "r²SCAN", "before_relaxation": {"source": "a calculated one from the Alexandria database", "space_group": "P2_1/m", "cell": {"a": 4.611, "b": 5.357, "c": 6.988, "beta": 107.8}, "sites": [["Ba", "2e", 0.1752, 0.25, 0.2709], ["C", "2e", 0.2366, 0.25, 0.7416], ["O", "2e", 0.0725, 0.25, 0.8641], ["O", "4f", 0.3104, 0.0396, 0.6758]]}}, "values": {"formation_energy_eV_per_atom": -2.435, "energy_above_hull_meV_per_atom": 15, "cohesive_energy_eV_per_atom": 6.07, "band_gap_eV": 5.02, "gap_is_direct": false, "least_direct_gap_eV": 5.15, "density_g_per_cm3": 4.18, "volume_Å3_per_atom": 15.69, "magnetic_order": "none", "dimensions_of_bonding": 3, "is_polar": false, "nearest_neighbours_Å": {"C–O": 1.29, "Ba–O": 2.71}, "neighbours": {"Ba": "9 O at 2.71 to 2.90 Å", "C": "3 O at 1.29 Å", "O1": "1 C at 1.29 Å and 3 Ba (1 at 2.71 and 2 at 2.90 Å)", "O2": "1 C at 1.29 Å and 3 Ba (1 at 2.73, 1 at 2.80 and 1 at 2.89 Å)"}, "shortest_distances_of_other_pairs_Å": {"Ba–C": 3.16}, "lowest_mixture_of_other_formulas": [{"formula": "Ba2(CO2)(CO3)(C2O4)", "space_group": "P-1", "share_of_atoms": 0.75, "formation_energy_eV_per_atom": -1.961, "structure_is_from": "the Materials Project"}, {"formula": "BaO2", "space_group": "I4/mmm", "share_of_atoms": 0.15, "formation_energy_eV_per_atom": -2.087, "structure_is_from": "the Materials Project"}, {"formula": "BaO", "space_group": "Fm-3m", "share_of_atoms": 0.1, "formation_energy_eV_per_atom": -2.759, "structure_is_from": "the Materials Project"}], "energy_above_that_mixture_meV_per_atom": -375}, "measured": ["Measured on BaCO3 (witherite, Pnma): density 4.308 g/cm³ (calculated from unit cell).", "Measured on BaCO3 (Pnma): density 4.3 g/cm³ (synthetic).", "Measured on BaCO3 (witherite, Pnma): formation enthalpy -1216.3 kJ/mol (298 K).", "Measured on BaCO3 (Pnma): volume 15.19 Å³/atom (diffraction)."], "repeats": [{"of": "relaxation and ground state", "report": ["VASP relaxed BaCO₃ again in r²SCAN, from our DFT code's structure but with its own starting spins, with VASP's own PAW files and energies of the elements. Our DFT code's values are in brackets.", "It has space group P2_1/m, with a = 4.560 Å (4.553 Å), b = 5.297 Å (5.297 Å), c = 6.897 Å (6.903 Å), β = 109.41° (109.53°), and no atom shifted by more than 0.012 Å within the cell.", "Formation energy: −2.434 eV per atom (−2.435).", "Volume: 15.71 Å³ per atom (15.69).", "Gap: 4.99 eV (5.02)."], "run_times": {"this_calculation": ["The learned potential PET-OMat, finite-difference Hessian to precondition DFT's relaxation (10 atoms): 12 s on 4 vCPUs (AMD EPYC)."]}}], "notes_on_the_results": {"notes": ["Through its 9 O, Ba shares edges with 8 Ba and 3 C, and corners with 2 Ba and 3 C. Through its 3 O, C shares edges with 3 Ba, and corners with 3 Ba.", "The crystal lies 15 meV per atom above another structure of this formula, a measured one (COD 9013804) in space group Pnma. That structure has a formation energy of −2.450 eV per atom and 15.3 Å³ per atom, and is listed with 20 atoms in its primitive cell. On its own mesh of k-points, that structure's gap is 5.0 eV in r²SCAN.", "No moments survive from a start with parallel spins.", "The band gap is indirect, from the zone-boundary point k = (0.5, 0, −0.5) to the zone-boundary point k = (0.5, 0, 0). The least direct gap lies at a point near k = (0.38, 0, 0.13). Here k is in the reciprocal axes of the conventional cell."]}, "run_times": {"relaxation_and_ground_state": ["The learned potential PET-MAD, first guess at the structure, which DFT may not use (10 atoms): 11 s on 4 vCPUs (AMD EPYC).", "Our DFT code, r²SCAN single point, 2 runs (10 atoms): 8 s (60 k-points, spin-polarised) and 13 s (240 k-points) on 4 vCPUs (AMD EPYC).", "Our DFT code, r²SCAN relaxation (10 atoms, 60 k-points, 6 steps): 12 s on 4 vCPUs (AMD EPYC).", "Our DFT code, r²SCAN single point with band energies, 2 runs (10 atoms, 60 k-points): 10 s (bands at 42 k-points) and 19 s (bands at 128 k-points) on 4 vCPUs (AMD EPYC).", "Together these used 4.9 vCPU-minutes."]}}